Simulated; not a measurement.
{"series": "Selective deposition: each precursor on bare Si₀.₅Ge₀.₅(100), with buckled dimers (p(2×2))", "what_changes": "the precursor", "about": "These values are gathered from the members' own records, and the series may have further members that aren't given here. A pair of members is compared in the methods that have both. The methods disagree on it if two put it in opposite orders, each by more than any stated margin, and it's otherwise too close to tell if one is within that margin. Signs are counted likewise. A percentage is null where the mean size is within the margin. Agreement between methods doesn't show that they're right.", "quantities": [{"quantity": "the whole molecule's adsorption energy, in eV", "methods_and_checks": ["Plane-wave PAW DFT on slabs in the DFT code. Learned potentials proposed the structures, r²SCAN+rVV10 converged them, and any other method is a single point on those. Energies have no zero-point terms. The fastest of the searched reactions is taken for each member, by transition-state theory at 250 °C and 10 Pa, so its sort can change along the series. No rate can exceed the gas's collisions with a site. A star marks what is bound to the surface, and an amorphous face is one small patch, whose sites may not be typical. A product can fall back until its by-product leaves, or until a further step uses it up, which is assumed to take a second. An H atom that splits off an arriving molecule on a metal is assumed not to return. This method's transition states missed our check against measurements: r²SCAN+rVV10 put 18 of 19, mostly of small molecules on silicon and metals, lower against the gas than experiments do, and was off by 0.38 eV on average (76% of their mean size, or 3.7 decades in a rate at 250 °C), and rev-vdW-DF2 by 0.30 eV (59%). A second check judged r²SCAN+rVV10's mean errors by pass marks that we fixed beforehand. Its measurements are mostly of small molecules, and its desorptions mostly of weakly bound ones, near 200 K. The 55 free-energy barriers to desorption from metals were 22% off, mostly too high, which passes, but is no better than guessing one value for all (rev-vdW-DF2 was 30% off, mostly too low, and misses). Without Au and Ag r²SCAN+rVV10's error is 32%, which would miss. The 31 on bare oxides and graphite were 18% off, which passes (rev-vdW-DF2 was 29% off, and misses). The 20 prefactors of desorption were 1.5 decades off, mostly too high, which only just passes, but is no better than guessing one value for all. The 16 free-energy barriers to a first reaction on metals were 26% off, mostly too low, which misses (rev-vdW-DF2 was 26% off, mostly too low, and misses). The 14 free-energy barriers to a layer's decomposition on metals were 51% off, mostly too high, which misses, and is no better than guessing one value for all (rev-vdW-DF2 was 50% off, and misses). The worst was four times too high, in a perfect layer that left its fragments no free site, and 3 more layers gave no value. The 10 chances that a precursor reacts at a collision were 4.2 decades off, too high in 8, which misses, and is no better than guessing one value for all (rev-vdW-DF2 was 4.0 decades off, too high in 8, and misses). About half of those references are our estimates from the dose that saturates a face, whereas the calculation is for its best site. The 12 chances that H₂ or CH₄ reacts at a collision with a metal were 1.6 decades off, too high in 12, which passes (rev-vdW-DF2 was 1.0 decades off, too high in 10, and passes). The 43 full layers' densities were 27% off, which misses. On metals the outcome was right for 42 of 43 molecules that react on heating, and 18 of 27 that leave whole, which misses. Another 5 of its slowest cases hadn't ended. No rate was checked for a precursor of Mo, Ru or Hf, on a native oxide, or for any precursor on a layer. These are calculated steps on ideal slabs, and no forecast of whether or where a film grows, even where the methods agree. A rule that we built on such steps called 22 of 50 published cases of selective deposition rightly (44%), where always saying “no selectivity” gets 25."], "members": [{"member": "BCl₃ [boron trichloride]", "r²SCAN+rVV10": -0.43, "rev-vdW-DF2": -0.39, "optB88-vdW": -0.5, "HSE06-D3(BJ)": -0.57}, {"member": "B₂H₆ [diborane]", "note": "Scissions were searched for within a row of dimers. One across the trough between two rows is given only if a pose fell that way, and its top might be lower, as one molecule's was by 0.25 eV.", "r²SCAN+rVV10": -0.41, "rev-vdW-DF2": -0.35, "optB88-vdW": -0.41, "HSE06-D3(BJ)": -0.49}, {"member": "GeCl₄ [germanium tetrachloride]", "note": "Scissions were searched for within a row of dimers. One across the trough between two rows is given only if a pose fell that way, and its top might be lower, as one molecule's was by 0.25 eV.", "r²SCAN+rVV10": -0.48, "rev-vdW-DF2": -0.45, "optB88-vdW": -0.59, "HSE06-D3(BJ)": -0.68}, {"member": "GeH₄ [germane]", "note": "Scissions were searched for within a row of dimers. One across the trough between two rows is given only if a pose fell that way, and its top might be lower, as one molecule's was by 0.25 eV.", "r²SCAN+rVV10": -0.49, "rev-vdW-DF2": -0.37, "optB88-vdW": -0.43, "HSE06-D3(BJ)": -0.6}, {"member": "Ge₂H₆ [digermane]", "note": "Scissions were searched for within a row of dimers. One across the trough between two rows is given only if a pose fell that way, and its top might be lower, as one molecule's was by 0.25 eV.", "r²SCAN+rVV10": -0.71, "rev-vdW-DF2": -0.59, "optB88-vdW": -0.69, "HSE06-D3(BJ)": -0.9}, {"member": "PCl₃ [phosphorus trichloride]", "r²SCAN+rVV10": -1.12, "rev-vdW-DF2": -0.87, "optB88-vdW": -0.93, "HSE06-D3(BJ)": -1.28}, {"member": "PH₂(tBu) [(tert-butyl)phosphine]", "note": "Scissions were searched for within a row of dimers. One across the trough between two rows is given only if a pose fell that way, and its top might be lower, as one molecule's was by 0.25 eV.", "r²SCAN+rVV10": -1.8, "rev-vdW-DF2": -1.52, "optB88-vdW": -1.61, "HSE06-D3(BJ)": -1.97}, {"member": "SiCl₄ [silicon tetrachloride]", "note": "Scissions were searched for within a row of dimers. One across the trough between two rows is given only if a pose fell that way, and its top might be lower, as one molecule's was by 0.25 eV.", "r²SCAN+rVV10": -0.45, "rev-vdW-DF2": -0.42, "optB88-vdW": -0.56, "HSE06-D3(BJ)": -0.66}, {"member": "SiHCl₃ [trichlorosilane]", "note": "Scissions were searched for within a row of dimers. One across the trough between two rows is given only if a pose fell that way, and its top might be lower, as one molecule's was by 0.25 eV.", "r²SCAN+rVV10": -0.45, "rev-vdW-DF2": -0.4, "optB88-vdW": -0.51, "HSE06-D3(BJ)": -0.67}, {"member": "SiH₂Cl₂ [dichlorosilane]", "note": "The search for poses also met a reacted state (SiH₂Cl₂ → SiH₂Cl* + Cl*) at about -2.0 eV in r²SCAN+rVV10, below the bound molecule and every product on the surface that is given. No path to it is given, so the molecule may be held more firmly than these values and rates suggest. Scissions were searched for within a row of dimers. One across the trough between two rows is given only if a pose fell that way, and its top might be lower, as one molecule's was by 0.25 eV.", "r²SCAN+rVV10": -0.46, "rev-vdW-DF2": -0.42, "optB88-vdW": -0.52, "HSE06-D3(BJ)": -0.63}, {"member": "SiH₃Me [methylsilane]", "note": "Scissions were searched for within a row of dimers. One across the trough between two rows is given only if a pose fell that way, and its top might be lower, as one molecule's was by 0.25 eV.", "r²SCAN+rVV10": -0.61, "rev-vdW-DF2": -0.5, "optB88-vdW": -0.56, "HSE06-D3(BJ)": -0.74}, {"member": "SiH₄ [silane]", "note": "Scissions were searched for within a row of dimers. One across the trough between two rows is given only if a pose fell that way, and its top might be lower, as one molecule's was by 0.25 eV.", "r²SCAN+rVV10": -0.44, "rev-vdW-DF2": -0.34, "optB88-vdW": -0.38, "HSE06-D3(BJ)": -0.56}, {"member": "Si₂H₆ [disilane]", "note": "Scissions were searched for within a row of dimers. One across the trough between two rows is given only if a pose fell that way, and its top might be lower, as one molecule's was by 0.25 eV.", "r²SCAN+rVV10": -0.63, "rev-vdW-DF2": -0.53, "optB88-vdW": -0.61, "HSE06-D3(BJ)": -0.82}, {"member": "Si₃H₈ [trisilane]", "note": "Scissions were searched for within a row of dimers. One across the trough between two rows is given only if a pose fell that way, and its top might be lower, as one molecule's was by 0.25 eV.", "r²SCAN+rVV10": -0.77, "rev-vdW-DF2": -0.71, "optB88-vdW": -0.84, "HSE06-D3(BJ)": -1.02}]}, {"quantity": "the energy of the fastest reaction's top, from the reactants, in eV", "methods_and_checks": ["Plane-wave PAW DFT on slabs in the DFT code. Learned potentials proposed the structures, r²SCAN+rVV10 converged them, and any other method is a single point on those. Energies have no zero-point terms. The fastest of the searched reactions is taken for each member, by transition-state theory at 250 °C and 10 Pa, so its sort can change along the series. No rate can exceed the gas's collisions with a site. A star marks what is bound to the surface, and an amorphous face is one small patch, whose sites may not be typical. A product can fall back until its by-product leaves, or until a further step uses it up, which is assumed to take a second. An H atom that splits off an arriving molecule on a metal is assumed not to return. This method's transition states missed our check against measurements: r²SCAN+rVV10 put 18 of 19, mostly of small molecules on silicon and metals, lower against the gas than experiments do, and was off by 0.38 eV on average (76% of their mean size, or 3.7 decades in a rate at 250 °C), and rev-vdW-DF2 by 0.30 eV (59%). A second check judged r²SCAN+rVV10's mean errors by pass marks that we fixed beforehand. Its measurements are mostly of small molecules, and its desorptions mostly of weakly bound ones, near 200 K. The 55 free-energy barriers to desorption from metals were 22% off, mostly too high, which passes, but is no better than guessing one value for all (rev-vdW-DF2 was 30% off, mostly too low, and misses). Without Au and Ag r²SCAN+rVV10's error is 32%, which would miss. The 31 on bare oxides and graphite were 18% off, which passes (rev-vdW-DF2 was 29% off, and misses). The 20 prefactors of desorption were 1.5 decades off, mostly too high, which only just passes, but is no better than guessing one value for all. The 16 free-energy barriers to a first reaction on metals were 26% off, mostly too low, which misses (rev-vdW-DF2 was 26% off, mostly too low, and misses). The 14 free-energy barriers to a layer's decomposition on metals were 51% off, mostly too high, which misses, and is no better than guessing one value for all (rev-vdW-DF2 was 50% off, and misses). The worst was four times too high, in a perfect layer that left its fragments no free site, and 3 more layers gave no value. The 10 chances that a precursor reacts at a collision were 4.2 decades off, too high in 8, which misses, and is no better than guessing one value for all (rev-vdW-DF2 was 4.0 decades off, too high in 8, and misses). About half of those references are our estimates from the dose that saturates a face, whereas the calculation is for its best site. The 12 chances that H₂ or CH₄ reacts at a collision with a metal were 1.6 decades off, too high in 12, which passes (rev-vdW-DF2 was 1.0 decades off, too high in 10, and passes). The 43 full layers' densities were 27% off, which misses. On metals the outcome was right for 42 of 43 molecules that react on heating, and 18 of 27 that leave whole, which misses. Another 5 of its slowest cases hadn't ended. No rate was checked for a precursor of Mo, Ru or Hf, on a native oxide, or for any precursor on a layer. These are calculated steps on ideal slabs, and no forecast of whether or where a film grows, even where the methods agree. A rule that we built on such steps called 22 of 50 published cases of selective deposition rightly (44%), where always saying “no selectivity” gets 25."], "members": [{"member": "BCl₃ [boron trichloride]", "note": "BCl₃ → BCl₂* + Cl*. A path with no barrier was found."}, {"member": "B₂H₆ [diborane]", "note": "B₂H₆ → B₂H₅* + H*. Scissions were searched for within a row of dimers. One across the trough between two rows is given only if a pose fell that way, and its top might be lower, as one molecule's was by 0.25 eV.", "r²SCAN+rVV10": -0.27, "rev-vdW-DF2": -0.15, "optB88-vdW": -0.17, "HSE06-D3(BJ)": -0.32}, {"member": "GeCl₄ [germanium tetrachloride]", "note": "GeCl₄ → GeCl₃* + Cl*. Scissions were searched for within a row of dimers. One across the trough between two rows is given only if a pose fell that way, and its top might be lower, as one molecule's was by 0.25 eV.", "r²SCAN+rVV10": -0.32, "rev-vdW-DF2": -0.27, "optB88-vdW": -0.38, "HSE06-D3(BJ)": -0.45}, {"member": "GeH₄ [germane]", "note": "GeH₄ → GeH₃* + H*. Scissions were searched for within a row of dimers. One across the trough between two rows is given only if a pose fell that way, and its top might be lower, as one molecule's was by 0.25 eV.", "r²SCAN+rVV10": -0.04, "rev-vdW-DF2": 0.02, "optB88-vdW": -0.04, "HSE06-D3(BJ)": -0.07}, {"member": "Ge₂H₆ [digermane]", "note": "Ge₂H₆ → GeH₂(GeH₃)* + H*. Scissions were searched for within a row of dimers. One across the trough between two rows is given only if a pose fell that way, and its top might be lower, as one molecule's was by 0.25 eV.", "r²SCAN+rVV10": -0.47, "rev-vdW-DF2": -0.32, "optB88-vdW": -0.39, "HSE06-D3(BJ)": -0.54}, {"member": "PCl₃ [phosphorus trichloride]", "note": "PCl₃ → PCl₂* + Cl*. A path with no barrier was found."}, {"member": "PH₂(tBu) [(tert-butyl)phosphine]", "note": "PH₂(tBu) → PH(tBu)* + H*. Scissions were searched for within a row of dimers. One across the trough between two rows is given only if a pose fell that way, and its top might be lower, as one molecule's was by 0.25 eV.", "r²SCAN+rVV10": -0.92, "rev-vdW-DF2": -0.65, "optB88-vdW": -0.7, "HSE06-D3(BJ)": -0.96}, {"member": "SiCl₄ [silicon tetrachloride]", "note": "SiCl₄ → SiCl₃* + Cl*. Another proposed path, which might be lower, came to nothing in DFT. One of its bonds parts where no saddle was located, so its saddle is that of another stage. Scissions were searched for within a row of dimers. One across the trough between two rows is given only if a pose fell that way, and its top might be lower, as one molecule's was by 0.25 eV.", "r²SCAN+rVV10": -0.02, "rev-vdW-DF2": -0.01, "optB88-vdW": -0.13, "HSE06-D3(BJ)": -0.22}, {"member": "SiHCl₃ [trichlorosilane]", "note": "SiHCl₃ → SiHCl₂* + Cl*. Scissions were searched for within a row of dimers. One across the trough between two rows is given only if a pose fell that way, and its top might be lower, as one molecule's was by 0.25 eV.", "r²SCAN+rVV10": -0.16, "rev-vdW-DF2": -0.05, "optB88-vdW": -0.11, "HSE06-D3(BJ)": -0.3}, {"member": "SiH₂Cl₂ [dichlorosilane]", "note": "SiH₂Cl₂ → SiH₂Cl* + Cl*. The search for poses also met a reacted state (SiH₂Cl₂ → SiH₂Cl* + Cl*) at about -2.0 eV in r²SCAN+rVV10, below the bound molecule and every product on the surface that is given. No path to it is given, so the molecule may be held more firmly than these values and rates suggest. Scissions were searched for within a row of dimers. One across the trough between two rows is given only if a pose fell that way, and its top might be lower, as one molecule's was by 0.25 eV.", "r²SCAN+rVV10": -0.29, "rev-vdW-DF2": -0.22, "optB88-vdW": -0.27, "HSE06-D3(BJ)": -0.49}, {"member": "SiH₃Me [methylsilane]", "note": "SiH₃Me → SiH₂Me* + H*. Scissions were searched for within a row of dimers. One across the trough between two rows is given only if a pose fell that way, and its top might be lower, as one molecule's was by 0.25 eV.", "r²SCAN+rVV10": -0.18, "rev-vdW-DF2": -0.04, "optB88-vdW": -0.06, "HSE06-D3(BJ)": -0.25}, {"member": "SiH₄ [silane]", "note": "SiH₄ → SiH₃* + H*. Scissions were searched for within a row of dimers. One across the trough between two rows is given only if a pose fell that way, and its top might be lower, as one molecule's was by 0.25 eV.", "r²SCAN+rVV10": -0.04, "rev-vdW-DF2": 0.13, "optB88-vdW": 0.13, "HSE06-D3(BJ)": -0.08}, {"member": "Si₂H₆ [disilane]", "note": "Si₂H₆ → SiH₂(SiH₃)* + H*. Scissions were searched for within a row of dimers. One across the trough between two rows is given only if a pose fell that way, and its top might be lower, as one molecule's was by 0.25 eV.", "r²SCAN+rVV10": -0.44, "rev-vdW-DF2": -0.26, "optB88-vdW": -0.27, "HSE06-D3(BJ)": -0.5}, {"member": "Si₃H₈ [trisilane]", "note": "Si₃H₈ → SiH(SiH₃)₂* + H*. Scissions were searched for within a row of dimers. One across the trough between two rows is given only if a pose fell that way, and its top might be lower, as one molecule's was by 0.25 eV.", "r²SCAN+rVV10": -0.57, "rev-vdW-DF2": -0.37, "optB88-vdW": -0.4, "HSE06-D3(BJ)": -0.72}]}, {"quantity": "the fastest reaction's barrier from the bound molecule, in eV", "methods_and_checks": ["Plane-wave PAW DFT on slabs in the DFT code. Learned potentials proposed the structures, r²SCAN+rVV10 converged them, and any other method is a single point on those. Energies have no zero-point terms. The fastest of the searched reactions is taken for each member, by transition-state theory at 250 °C and 10 Pa, so its sort can change along the series. No rate can exceed the gas's collisions with a site. A star marks what is bound to the surface, and an amorphous face is one small patch, whose sites may not be typical. A product can fall back until its by-product leaves, or until a further step uses it up, which is assumed to take a second. An H atom that splits off an arriving molecule on a metal is assumed not to return. This method's transition states missed our check against measurements: r²SCAN+rVV10 put 18 of 19, mostly of small molecules on silicon and metals, lower against the gas than experiments do, and was off by 0.38 eV on average (76% of their mean size, or 3.7 decades in a rate at 250 °C), and rev-vdW-DF2 by 0.30 eV (59%). A second check judged r²SCAN+rVV10's mean errors by pass marks that we fixed beforehand. Its measurements are mostly of small molecules, and its desorptions mostly of weakly bound ones, near 200 K. The 55 free-energy barriers to desorption from metals were 22% off, mostly too high, which passes, but is no better than guessing one value for all (rev-vdW-DF2 was 30% off, mostly too low, and misses). Without Au and Ag r²SCAN+rVV10's error is 32%, which would miss. The 31 on bare oxides and graphite were 18% off, which passes (rev-vdW-DF2 was 29% off, and misses). The 20 prefactors of desorption were 1.5 decades off, mostly too high, which only just passes, but is no better than guessing one value for all. The 16 free-energy barriers to a first reaction on metals were 26% off, mostly too low, which misses (rev-vdW-DF2 was 26% off, mostly too low, and misses). The 14 free-energy barriers to a layer's decomposition on metals were 51% off, mostly too high, which misses, and is no better than guessing one value for all (rev-vdW-DF2 was 50% off, and misses). The worst was four times too high, in a perfect layer that left its fragments no free site, and 3 more layers gave no value. The 10 chances that a precursor reacts at a collision were 4.2 decades off, too high in 8, which misses, and is no better than guessing one value for all (rev-vdW-DF2 was 4.0 decades off, too high in 8, and misses). About half of those references are our estimates from the dose that saturates a face, whereas the calculation is for its best site. The 12 chances that H₂ or CH₄ reacts at a collision with a metal were 1.6 decades off, too high in 12, which passes (rev-vdW-DF2 was 1.0 decades off, too high in 10, and passes). The 43 full layers' densities were 27% off, which misses. On metals the outcome was right for 42 of 43 molecules that react on heating, and 18 of 27 that leave whole, which misses. Another 5 of its slowest cases hadn't ended. No rate was checked for a precursor of Mo, Ru or Hf, on a native oxide, or for any precursor on a layer. These are calculated steps on ideal slabs, and no forecast of whether or where a film grows, even where the methods agree. A rule that we built on such steps called 22 of 50 published cases of selective deposition rightly (44%), where always saying “no selectivity” gets 25."], "members": [{"member": "B₂H₆ [diborane]", "note": "B₂H₆ → B₂H₅* + H*. Scissions were searched for within a row of dimers. One across the trough between two rows is given only if a pose fell that way, and its top might be lower, as one molecule's was by 0.25 eV.", "r²SCAN+rVV10": 0.14, "rev-vdW-DF2": 0.2, "optB88-vdW": 0.23, "HSE06-D3(BJ)": 0.18}, {"member": "GeCl₄ [germanium tetrachloride]", "note": "GeCl₄ → GeCl₃* + Cl*. Scissions were searched for within a row of dimers. One across the trough between two rows is given only if a pose fell that way, and its top might be lower, as one molecule's was by 0.25 eV.", "r²SCAN+rVV10": 0.16, "rev-vdW-DF2": 0.18, "optB88-vdW": 0.2, "HSE06-D3(BJ)": 0.23}, {"member": "GeH₄ [germane]", "note": "GeH₄ → GeH₃* + H*. Scissions were searched for within a row of dimers. One across the trough between two rows is given only if a pose fell that way, and its top might be lower, as one molecule's was by 0.25 eV.", "r²SCAN+rVV10": 0.45, "rev-vdW-DF2": 0.39, "optB88-vdW": 0.39, "HSE06-D3(BJ)": 0.54}, {"member": "Ge₂H₆ [digermane]", "note": "Ge₂H₆ → GeH₂(GeH₃)* + H*. Scissions were searched for within a row of dimers. One across the trough between two rows is given only if a pose fell that way, and its top might be lower, as one molecule's was by 0.25 eV.", "r²SCAN+rVV10": 0.24, "rev-vdW-DF2": 0.27, "optB88-vdW": 0.3, "HSE06-D3(BJ)": 0.36}, {"member": "PH₂(tBu) [(tert-butyl)phosphine]", "note": "PH₂(tBu) → PH(tBu)* + H*. Scissions were searched for within a row of dimers. One across the trough between two rows is given only if a pose fell that way, and its top might be lower, as one molecule's was by 0.25 eV.", "r²SCAN+rVV10": 0.87, "rev-vdW-DF2": 0.87, "optB88-vdW": 0.91, "HSE06-D3(BJ)": 1.02}, {"member": "SiCl₄ [silicon tetrachloride]", "note": "SiCl₄ → SiCl₃* + Cl*. Another proposed path, which might be lower, came to nothing in DFT. One of its bonds parts where no saddle was located, so its saddle is that of another stage. Scissions were searched for within a row of dimers. One across the trough between two rows is given only if a pose fell that way, and its top might be lower, as one molecule's was by 0.25 eV.", "r²SCAN+rVV10": 0.43, "rev-vdW-DF2": 0.41, "optB88-vdW": 0.43, "HSE06-D3(BJ)": 0.44}, {"member": "SiHCl₃ [trichlorosilane]", "note": "SiHCl₃ → SiHCl₂* + Cl*. Scissions were searched for within a row of dimers. One across the trough between two rows is given only if a pose fell that way, and its top might be lower, as one molecule's was by 0.25 eV.", "r²SCAN+rVV10": 0.29, "rev-vdW-DF2": 0.35, "optB88-vdW": 0.4, "HSE06-D3(BJ)": 0.37}, {"member": "SiH₂Cl₂ [dichlorosilane]", "note": "SiH₂Cl₂ → SiH₂Cl* + Cl*. The search for poses also met a reacted state (SiH₂Cl₂ → SiH₂Cl* + Cl*) at about -2.0 eV in r²SCAN+rVV10, below the bound molecule and every product on the surface that is given. No path to it is given, so the molecule may be held more firmly than these values and rates suggest. Scissions were searched for within a row of dimers. One across the trough between two rows is given only if a pose fell that way, and its top might be lower, as one molecule's was by 0.25 eV.", "r²SCAN+rVV10": 0.16, "rev-vdW-DF2": 0.2, "optB88-vdW": 0.25, "HSE06-D3(BJ)": 0.14}, {"member": "SiH₃Me [methylsilane]", "note": "SiH₃Me → SiH₂Me* + H*. Scissions were searched for within a row of dimers. One across the trough between two rows is given only if a pose fell that way, and its top might be lower, as one molecule's was by 0.25 eV.", "r²SCAN+rVV10": 0.44, "rev-vdW-DF2": 0.45, "optB88-vdW": 0.5, "HSE06-D3(BJ)": 0.48}, {"member": "SiH₄ [silane]", "note": "SiH₄ → SiH₃* + H*. Scissions were searched for within a row of dimers. One across the trough between two rows is given only if a pose fell that way, and its top might be lower, as one molecule's was by 0.25 eV.", "r²SCAN+rVV10": 0.4, "rev-vdW-DF2": 0.46, "optB88-vdW": 0.51, "HSE06-D3(BJ)": 0.48}, {"member": "Si₂H₆ [disilane]", "note": "Si₂H₆ → SiH₂(SiH₃)* + H*. Scissions were searched for within a row of dimers. One across the trough between two rows is given only if a pose fell that way, and its top might be lower, as one molecule's was by 0.25 eV.", "r²SCAN+rVV10": 0.19, "rev-vdW-DF2": 0.27, "optB88-vdW": 0.34, "HSE06-D3(BJ)": 0.32}, {"member": "Si₃H₈ [trisilane]", "note": "Si₃H₈ → SiH(SiH₃)₂* + H*. Scissions were searched for within a row of dimers. One across the trough between two rows is given only if a pose fell that way, and its top might be lower, as one molecule's was by 0.25 eV.", "r²SCAN+rVV10": 0.2, "rev-vdW-DF2": 0.34, "optB88-vdW": 0.43, "HSE06-D3(BJ)": 0.29}]}, {"quantity": "the fastest reaction's effective free-energy barrier G at 250 °C and 10 Pa, in eV, such that its rate for a site is (kT/h) exp(−G/kT)", "methods_and_checks": ["Plane-wave PAW DFT on slabs in the DFT code. Learned potentials proposed the structures, r²SCAN+rVV10 converged them, and any other method is a single point on those. Energies have no zero-point terms. The fastest of the searched reactions is taken for each member, by transition-state theory at 250 °C and 10 Pa, so its sort can change along the series. No rate can exceed the gas's collisions with a site. A star marks what is bound to the surface, and an amorphous face is one small patch, whose sites may not be typical. A product can fall back until its by-product leaves, or until a further step uses it up, which is assumed to take a second. An H atom that splits off an arriving molecule on a metal is assumed not to return. This method's transition states missed our check against measurements: r²SCAN+rVV10 put 18 of 19, mostly of small molecules on silicon and metals, lower against the gas than experiments do, and was off by 0.38 eV on average (76% of their mean size, or 3.7 decades in a rate at 250 °C), and rev-vdW-DF2 by 0.30 eV (59%). A second check judged r²SCAN+rVV10's mean errors by pass marks that we fixed beforehand. Its measurements are mostly of small molecules, and its desorptions mostly of weakly bound ones, near 200 K. The 55 free-energy barriers to desorption from metals were 22% off, mostly too high, which passes, but is no better than guessing one value for all (rev-vdW-DF2 was 30% off, mostly too low, and misses). Without Au and Ag r²SCAN+rVV10's error is 32%, which would miss. The 31 on bare oxides and graphite were 18% off, which passes (rev-vdW-DF2 was 29% off, and misses). The 20 prefactors of desorption were 1.5 decades off, mostly too high, which only just passes, but is no better than guessing one value for all. The 16 free-energy barriers to a first reaction on metals were 26% off, mostly too low, which misses (rev-vdW-DF2 was 26% off, mostly too low, and misses). The 14 free-energy barriers to a layer's decomposition on metals were 51% off, mostly too high, which misses, and is no better than guessing one value for all (rev-vdW-DF2 was 50% off, and misses). The worst was four times too high, in a perfect layer that left its fragments no free site, and 3 more layers gave no value. The 10 chances that a precursor reacts at a collision were 4.2 decades off, too high in 8, which misses, and is no better than guessing one value for all (rev-vdW-DF2 was 4.0 decades off, too high in 8, and misses). About half of those references are our estimates from the dose that saturates a face, whereas the calculation is for its best site. The 12 chances that H₂ or CH₄ reacts at a collision with a metal were 1.6 decades off, too high in 12, which passes (rev-vdW-DF2 was 1.0 decades off, too high in 10, and passes). The 43 full layers' densities were 27% off, which misses. On metals the outcome was right for 42 of 43 molecules that react on heating, and 18 of 27 that leave whole, which misses. Another 5 of its slowest cases hadn't ended. No rate was checked for a precursor of Mo, Ru or Hf, on a native oxide, or for any precursor on a layer. These are calculated steps on ideal slabs, and no forecast of whether or where a film grows, even where the methods agree. A rule that we built on such steps called 22 of 50 published cases of selective deposition rightly (44%), where always saying “no selectivity” gets 25."], "members": [{"member": "BCl₃ [boron trichloride]", "note": "BCl₃ → BCl₂* + Cl*. A path with no barrier was found. In r²SCAN+rVV10 that rate is 10^4.3 s⁻¹.", "r²SCAN+rVV10": 0.9, "rev-vdW-DF2": 1.05, "optB88-vdW": 0.94, "HSE06-D3(BJ)": 0.9}, {"member": "B₂H₆ [diborane]", "note": "B₂H₆ → B₂H₅* + H*. No value is given, since a reaction is crossed far faster than any lasts, so that the rate would rest on what happens next. Scissions were searched for within a row of dimers. One across the trough between two rows is given only if a pose fell that way, and its top might be lower, as one molecule's was by 0.25 eV."}, {"member": "GeCl₄ [germanium tetrachloride]", "note": "GeCl₄ → GeCl₃* + Cl*. In r²SCAN+rVV10 that rate is 10^2.7 s⁻¹. Scissions were searched for within a row of dimers. One across the trough between two rows is given only if a pose fell that way, and its top might be lower, as one molecule's was by 0.25 eV.", "r²SCAN+rVV10": 1.07, "rev-vdW-DF2": 1.12, "optB88-vdW": 1.01, "HSE06-D3(BJ)": 0.96}, {"member": "GeH₄ [germane]", "note": "GeH₄ → GeH₃* + H*. In r²SCAN+rVV10 that rate is 10^1.9 s⁻¹. Scissions were searched for within a row of dimers. One across the trough between two rows is given only if a pose fell that way, and its top might be lower, as one molecule's was by 0.25 eV.", "r²SCAN+rVV10": 1.16, "rev-vdW-DF2": 1.21, "optB88-vdW": 1.16}, {"member": "Ge₂H₆ [digermane]", "note": "Ge₂H₆ → GeH₂(GeH₃)* + H*. In r²SCAN+rVV10 that rate is 10^3.9 s⁻¹. Scissions were searched for within a row of dimers. One across the trough between two rows is given only if a pose fell that way, and its top might be lower, as one molecule's was by 0.25 eV.", "r²SCAN+rVV10": 0.95, "rev-vdW-DF2": 1.08, "optB88-vdW": 1.02, "HSE06-D3(BJ)": 0.92}, {"member": "PCl₃ [phosphorus trichloride]", "note": "PCl₃ → PCl₂* + Cl*. A path with no barrier was found. In r²SCAN+rVV10 that rate is 10^4.3 s⁻¹.", "r²SCAN+rVV10": 0.91, "rev-vdW-DF2": 0.91, "optB88-vdW": 0.91, "HSE06-D3(BJ)": 0.91}, {"member": "PH₂(tBu) [(tert-butyl)phosphine]", "note": "PH₂(tBu) → PH(tBu)* + H*. No value is given, since a reaction is crossed far faster than any lasts, so that the rate would rest on what happens next. Scissions were searched for within a row of dimers. One across the trough between two rows is given only if a pose fell that way, and its top might be lower, as one molecule's was by 0.25 eV."}, {"member": "SiCl₄ [silicon tetrachloride]", "note": "SiCl₄ → SiCl₃* + Cl*. Another proposed path, which might be lower, came to nothing in DFT. One of its bonds parts where no saddle was located, so its saddle is that of another stage. In r²SCAN+rVV10 that rate is 10^-0.1 s⁻¹. Scissions were searched for within a row of dimers. One across the trough between two rows is given only if a pose fell that way, and its top might be lower, as one molecule's was by 0.25 eV.", "r²SCAN+rVV10": 1.36, "rev-vdW-DF2": 1.36, "optB88-vdW": 1.25, "HSE06-D3(BJ)": 1.16}, {"member": "SiHCl₃ [trichlorosilane]", "note": "SiHCl₃ → SiHCl₂* + Cl*. In r²SCAN+rVV10 that rate is 10^0.7 s⁻¹. Scissions were searched for within a row of dimers. One across the trough between two rows is given only if a pose fell that way, and its top might be lower, as one molecule's was by 0.25 eV.", "r²SCAN+rVV10": 1.28, "rev-vdW-DF2": 1.39, "optB88-vdW": 1.32}, {"member": "SiH₂Cl₂ [dichlorosilane]", "note": "SiH₂Cl₂ → SiH₂Cl* + Cl*. In r²SCAN+rVV10 that rate is 10^2.1 s⁻¹. The search for poses also met a reacted state (SiH₂Cl₂ → SiH₂Cl* + Cl*) at about -2.0 eV in r²SCAN+rVV10, below the bound molecule and every product on the surface that is given. No path to it is given, so the molecule may be held more firmly than these values and rates suggest. Scissions were searched for within a row of dimers. One across the trough between two rows is given only if a pose fell that way, and its top might be lower, as one molecule's was by 0.25 eV.", "r²SCAN+rVV10": 1.14, "rev-vdW-DF2": 1.22, "optB88-vdW": 1.16, "HSE06-D3(BJ)": 0.96}, {"member": "SiH₃Me [methylsilane]", "note": "SiH₃Me → SiH₂Me* + H*. In r²SCAN+rVV10 that rate is 10^2.6 s⁻¹. Scissions were searched for within a row of dimers. One across the trough between two rows is given only if a pose fell that way, and its top might be lower, as one molecule's was by 0.25 eV.", "r²SCAN+rVV10": 1.09, "rev-vdW-DF2": 1.22, "optB88-vdW": 1.2, "HSE06-D3(BJ)": 1.01}, {"member": "SiH₄ [silane]", "note": "SiH₄ → SiH₃* + H*. In r²SCAN+rVV10 that rate is 10^1.6 s⁻¹. Scissions were searched for within a row of dimers. One across the trough between two rows is given only if a pose fell that way, and its top might be lower, as one molecule's was by 0.25 eV.", "r²SCAN+rVV10": 1.19, "rev-vdW-DF2": 1.36, "optB88-vdW": 1.36, "HSE06-D3(BJ)": 1.14}, {"member": "Si₂H₆ [disilane]", "note": "Si₂H₆ → SiH₂(SiH₃)* + H*. In r²SCAN+rVV10 that rate is 10^3.7 s⁻¹. Scissions were searched for within a row of dimers. One across the trough between two rows is given only if a pose fell that way, and its top might be lower, as one molecule's was by 0.25 eV.", "r²SCAN+rVV10": 0.97, "rev-vdW-DF2": 1.17, "HSE06-D3(BJ)": 0.93}, {"member": "Si₃H₈ [trisilane]", "note": "Si₃H₈ → SiH(SiH₃)₂* + H*. In r²SCAN+rVV10 that rate is 10^3.9 s⁻¹. Scissions were searched for within a row of dimers. One across the trough between two rows is given only if a pose fell that way, and its top might be lower, as one molecule's was by 0.25 eV.", "r²SCAN+rVV10": 0.95, "rev-vdW-DF2": 1.14, "optB88-vdW": 1.1, "HSE06-D3(BJ)": 0.9}]}]}